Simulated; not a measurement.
{"property": "core-level binding energies and their shifts (XPS)", "surface": "hydroxylated monoclinic ZrO₂(-111), with 4.5 bridging OH per nm²", "species": "NF3 (nitrogen trifluoride), adsorbed whole. Its N is bonded to 1 Zr of the surface.", "structure_from": "r²SCAN+rVV10 in our DFT code relaxed it, after a search with a learned potential. It's the lowest structure found in which the adsorbate stays whole, but the search also met a lower product of a reaction. In that functional it lies at -0.46 eV from the clean slab and the free adsorbate.", "series": ["Core levels after adsorption of fluorinating gases on hydroxylated monoclinic ZrO₂(-111), with 4.5 bridging OH per nm², changing the gas", "Core levels after adsorption of the compounds MF3 on hydroxylated monoclinic ZrO₂(-111), with 4.5 bridging OH per nm², changing the central atom M", "Core levels after adsorption of NF3 on hydroxylated crystalline oxides, changing the oxide", "Core levels after adsorption of NF3 on monoclinic ZrO₂(-111), changing how the surface is ended"], "slab": "The slab was cut from the bulk crystal, with 3 trilayers, of which the lowest is held. Water was split on it, at places that were sought with the learned potential PET-MAD and ranked in r²SCAN+rVV10. Its back has the same ending, which is held too. Here its cell has 12 H, 78 O, 36 Zr, N and 3 F in all, on 1.33 nm², which makes 0.75 of the added species per nm². Every OH bridges two Zr, whereas half of those on the like face of HfO₂ are terminal, so the two differ in their sites as well as their cation.", "definition": "A binding energy is the energy that takes one electron out of that atom's core shell, with the other electrons relaxed and the nuclei held, as in the main line of an X-ray photoelectron spectrum (XPS). It counts from the clean face's vacuum level, with the substrate's own lines held where they are on the clean face, as spectra are aligned in practice. A measured spectrum counts from the sample's Fermi level, and so lies several eV lower, so it's the distances between the lines here, the substrate's included, that compare with one. A shift is this line less the other, so that a positive one is a higher binding energy. Its initial-state part is the change in the depth of the shell's Kohn–Sham level without a hole, and its final-state part is the rest, which is negative where the hole is better screened. Satellites, multiplets and vibrations are left out.", "method": "Plane-wave PAW DFT in VASP 6.6.1, in r²SCAN, HSE06 and PBEsol, all on that one structure, with a cutoff of 450 eV, real-space projectors, Gaussian smearing of 0.05 eV, the Γ point, and the Coulomb kernel cut off across the vacuum. The PAW files are H, O, Zr_sv, N_GW and F. Each energy is the difference of two self-consistent total energies, with and without the hole (ΔSCF). The hole is spherical and has no spin, and the rest of the core is frozen. The runs have no spin. The electron leaves the slab. Our own classical correction turns the thin slab, with a hole in every cell, into a thick solid with one hole. It treats the hole as a charge in a layered dielectric (after Komsa and Pasquarello, Phys. Rev. Lett. 110, 095505, 2013), whose permittivity is the slab's own answer to a field in r²SCAN. With a hole the bands' fillings are held, with few or no empty bands, so VASP's warnings of too few bands and of their order are expected. The energy is minimised until a step gains under 3 meV, or for at most 16 steps (twice, if those still gain over 30), in PBEsol from the ground state's orbitals, and then in each other functional from the last one's. That aims at the state which grows out of the ground state, though where the hole pulls an empty level down, electrons can drift into it. Charges are Bader's, from critic2, and count the hole's own. They're only a rough guide to a shift, since a hole makes its atom's basin swell, and the border between two atoms of one element moves easily. So a species' gain of Bader electrons overstates what the hole draws from the slab, most of all where its atom is bonded to the surface. A bond here is a distance within about 0.4 Å of the sum of two covalent radii.", "scale": "The calculation gives only differences, so each functional is made to match one measured line of each element, which no shift depends on: N 1s at 405.52 eV in NH3 gas (as given by Jana and Herbert, 2023); F 1s at 694.31 eV in HF gas (as given by Beach, 1985); Zr 3d5/2 at 178.8 eV from the Fermi level in zirconium (as given by the X-Ray Data Booklet), with HSE06 made to match r²SCAN on ZrCl4 gas instead; O 1s at 539.9 eV in H2O gas (as given by Ozaki et al., 2016). ", "known_errors": "Our lab check was on OH, water and small molecules on oxides, half of them on TiO₂. r²SCAN missed 14 measured shifts between two lines of one element in one sample by 0.30 eV on average, or 11% of their mean size (HSE06 by 0.31 eV and PBEsol by 0.29 eV), and by 1.1 at most, and had the right sign in 14 of the 14 of 0.2 eV or more. It missed 4 distances between lines of unlike elements by 0.34 eV on average, or 0.16% (HSE06 by 0.26 eV and PBEsol by 0.53 eV), and by 0.5 at most. That met our own marks. It had no case like this one, with such a species on this sort of substrate, so these values' errors may be larger. A transition metal's own line in a compound is less sure: r²SCAN missed 6 measured shifts of Ti, Cr, Fe and Co between gases by 0.45 eV on average, or 18% (HSE06 by 0.30 eV). The scale of Zr is set in a metallic crystal, and carries over to other materials less well. On such scales r²SCAN's binding energies of gases were off from measurements by -0.1 to +0.1 eV for Sn, -1.2 to -0.3 eV for Ti, -1.1 to -0.3 eV for Cr, +0.3 to +0.4 eV for Fe and +0.2 to +0.9 eV for Co (at most 0.3%), and no other element was tested. A distance between such a line and another element's has that error too, and shifts between like compounds should be surer. On the molecules by which we chose the PAW files, r²SCAN's shifts differed on average from those of all-electron PySCF, whose whole core relaxes, by 0.04 eV for N (1%; 8 molecules; 0.02 eV in the final-state part alone), 0.03 eV for F (3%; 8 molecules; 0.01 eV in the final-state part alone), 0.05 eV for Zr (2%; 4 molecules; 0.05 eV in the final-state part alone) and 0.03 eV for O (2%; 8 molecules; 0.05 eV in the final-state part alone). In tests on a few insulators and semiconductors, a line moved by 0.03 eV on average and 0.16 at most with the holes twice as far apart, at the same coverage (21 holes, in PBEsol); by 0.03 eV on average and 0.10 at most with a thicker slab (9 holes, in PBEsol); by 0.01 eV on average and 0.08 at most with a finer k-mesh (15 holes, in PBEsol); by 0.03 eV on average and 0.13 at most with a cutoff of 600 eV and exact projectors (9 holes, in r²SCAN). Between our thin slabs of one compound, the distance of the substrate's own lines from each other varies by up to about 0.4 eV (0.7 in SrTiO₃). No shift of a surface species from a free molecule was checked against measurements, and such a one also has the error of the face's vacuum level. The lines are for this coverage, and include the field of the species in the other cells. In three PBEsol tests outside metals, a quarter of the coverage moved a line by 0.14 to 0.37 eV, or 14 to 27% of the species' change to the vacuum level. A line also depends on its structure: bonds 0.02 Å shorter moved one molecule's Hf 4f by 0.22 eV.", "substrate": {"about": "Its own lines are of a hole on one atom near the clean slab's middle, which is only 5 Å under its outermost atoms, moved by their initial-state shifts to the mean of that element's atoms there.", "binding_energy_eV": {"Zr 3d5/2": {"r²SCAN": 186.1, "HSE06": 186.12, "PBEsol": 185.78}, "O 1s": {"r²SCAN": 534.66, "HSE06": 534.63, "PBEsol": 534.83}}, "standard_deviation_of_those_atoms'_levels_in_r²SCAN_eV": {"Zr": 0.05, "O": 0.22}, "electronic_permittivity_in_the_slab's_middle_in_r²SCAN": 4.9, "change_of_the_vacuum_level_from_the_clean_face's_in_r²SCAN_eV": -0.06}, "lines": [{"line": "N 1s", "atom": "N1", "which_is": "N in NF3, bonded to 3 F, and to Zr of the surface", "atoms_like_it_with_itself": 1, "bond_lengths_ang": {"F": [1.37, 1.37, 1.38], "surface Zr": [2.69]}, "height_over_the_clean_face's_outermost_heavy_atom_ang": 1.1, "doubt": "Its energy was slow to settle, probably as electrons drifted into a level that the hole pulls down. So every functional's value may include some or all of that transfer, and a measured line may be split, or lie higher. The functionals differ by over 1 eV, which is far more than usual.", "binding_energy_eV": {"r²SCAN": 412.17, "HSE06": 412.96, "PBEsol": 411.89}, "shifts": [{"from": "free NF3's N bonded to 3 F", "eV": {"r²SCAN": -2.03, "HSE06": -1.56, "PBEsol": -2.24}, "initial-state_part_in_r²SCAN_eV": 0.63, "final-state_part_in_r²SCAN_eV": -2.66}], "in_r²SCAN": {"bader_charge_without_and_with_the_hole_e": [0.86, 0.48], "species'_gain_of_bader_electrons_with_the_hole": 0.5, "correction_for_the_hole's_images_already_included_eV": 2.37}}, {"line": "F 1s", "atom": "F2", "which_is": "F in NF3, bonded to N", "atoms_like_it_with_itself": 3, "bond_lengths_ang": {"N": [1.38]}, "height_over_the_clean_face's_outermost_heavy_atom_ang": 1.6, "doubt": "Its energy was slow to settle, probably as electrons drifted into a level that the hole pulls down. So every functional's value may include some or all of that transfer, and a measured line may be split, or lie higher. ", "binding_energy_eV": {"r²SCAN": 693.26, "HSE06": 693.56, "PBEsol": 693.22}, "shifts": [{"from": "free NF3's F bonded to N", "eV": {"r²SCAN": -1.54, "HSE06": -1.29, "PBEsol": -1.55}, "initial-state_part_in_r²SCAN_eV": 0.42, "final-state_part_in_r²SCAN_eV": -1.96}], "in_r²SCAN": {"bader_charge_without_and_with_the_hole_e": [-0.3, 0.19], "species'_gain_of_bader_electrons_with_the_hole": 0.34, "correction_for_the_hole's_images_already_included_eV": 2.53}}, {"line": "Zr 3d5/2", "atom": "Zr3", "which_is": "surface Zr bonded to 6 O, and to N of the species", "atoms_like_it_with_itself": 1, "bond_lengths_ang": {"O": [1.99, 2.05, 2.09, 2.11, 2.22, 2.32], "species N": [2.69]}, "height_over_the_clean_face's_outermost_heavy_atom_ang": -1.6, "binding_energy_eV": {"r²SCAN": 185.87, "HSE06": 185.88, "PBEsol": 185.57}, "shifts": [{"from": "the substrate's own line", "eV": {"r²SCAN": -0.23, "HSE06": -0.24, "PBEsol": -0.21}, "initial-state_part_in_r²SCAN_eV": -0.35, "final-state_part_in_r²SCAN_eV": 0.12}], "in_r²SCAN": {"bader_charge_without_and_with_the_hole_e": [2.62, 2.67], "correction_for_the_hole's_images_already_included_eV": 2.17}}], "agreement_of_the_functionals": {"shifts_whose_sign_they_agree_on": 3, "shifts_whose_sign_they_disagree_on": 0, "their_mean_span": "0.32 eV, or 26% of the shifts' mean size"}, "clean_face's_top_atoms'_binding_energies_in_r²SCAN_eV": ["Zr bonded to 7 O, 1.2 Å deep: 186.55", "Zr bonded to 6 O, 1.7 Å deep: 185.88", "Zr bonded to 7 O, 2.0 Å deep: 186.24"], "structure": {"about": "In Å, with z along the outward normal. The atoms with lines are numbered, and the rest of the species and the slab's nearest atoms follow.", "cell_ang": [[11.97, 0.0, 0.0], [-4.981, 11.115, 0.0], [0.0, 0.0, 22.0]], "atoms": ["N1 0.00 0.00 0.00", "F2 -1.20 0.45 0.50", "Zr3 -0.10 -0.11 -2.69", "F 0.17 -1.18 0.68", "F 0.91 0.82 0.61", "O -0.16 -0.49 -4.64", "O -0.51 1.86 -2.30", "O 1.89 0.51 -2.81", "O -1.38 -1.62 -1.97", "O 1.15 -1.89 -2.22", "O -2.25 0.38 -3.38", "H 3.50 0.52 -0.65", "H -3.79 -0.18 -0.80", "O 2.02 2.91 -1.32", "Zr 3.07 -1.29 -2.75", "Zr -1.92 0.49 -5.49", "Zr -3.17 -1.59 -3.06", "O -1.69 3.47 -1.05", "Zr -0.40 -3.54 -2.29", "H 2.52 3.54 -0.80", "H 1.85 -3.88 -0.80", "Zr -2.58 2.42 -2.75"]}, "run_times": ["the ground state of a slab in VASP, in PBEsol and then r²SCAN and then HSE06, with its answer to a field (130 atoms): 4,607 s on 16 vCPUs (AMD EPYC).", "a core hole of a slab in VASP, in PBEsol and then r²SCAN and then HSE06, 3 runs (130 atoms): 2,194 to 3,047 s each on 16 vCPUs (AMD EPYC)."]}